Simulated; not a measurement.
{"step": "chd* → cyclo[CH2CHCHCHCHCH]* + H*", "abbreviations": {"chd": "1,3-cyclohexadiene, C6H8"}, "face": "TiN(100)", "about": "Part of a network of reactions for the thermal atomic layer deposition of TiN on itself. The slab was cut from the crystal at rev-vdW-DF2's lattice (a = 4.230 Å), and is 6.4 Å thick, with its lowest 50% of atoms held and N and Ti outermost. In rev-vdW-DF2 it had the lowest surface energy of 6 endings with the film's own formula, of 6 low-index faces that aren't polar, each in its smallest cell. In rev-vdW-DF2's tests of this slab with Cl, CO and an adatom, a finer k-mesh than the energies' moved an energy of adsorption by up to 0.03 eV (1.4%), a wider cell (where the site was the same) by 0.010 eV (0.5%), and more held layers by 0.12 eV (6.2%), where the percentages are of those energies' mean size. Its low work function can bring the program's warning of density in the vacuum, but 7.5 Å more vacuum moved the energies of NH₃, NH₂ and Br by under 0.001 eV (0.1% of their binding). Vibrations are taken on a rigid slab, so by the reduced mass the stretch of a bond to one of its N, other than H's, can be a quarter or more too low.", "method": "Plane-wave PAW DFT in our DFT code. rev-vdW-DF2 made the structures and vibrations, from starts that learned potentials proposed, and r²SCAN+rVV10, optB88-vdW and RPBE are single points on those structures. optB88-vdW is close kin to rev-vdW-DF2, so their agreement shows little, and RPBE has no dispersion, so it binds large fragments too weakly. A star marks what is adsorbed. Each fragment is alone in its cell on a clean face, where a film that grows is crowded and rough. Energies are electronic, with no zero-point energy unless they say so. The slab is Ti48N48, with its lowest 48 atoms held, in a cell of 1.07 nm² by 25 Å, with a dipole correction. Its k-mesh is 2×2 shifted for structures and 3×3 for energies, which are extrapolated from a Gaussian smearing of 0.2 eV. Each energy had a search for lower electronic states. rev-vdW-DF2's also tested for a magnet, and the other methods have spin only where it found one. Wavenumbers are with the slab held still, so by the reduced mass the stretch of a bond to one of its atoms is too low, by up to about half where that atom is much the lighter. Reactants and products are each at their lowest found, and apart, from runs that aren't among those timed here. Free molecules and solids were relaxed in rev-vdW-DF2 too, in cells and meshes of their own, and each method has one cutoff for them and the slab. Atoms count as bonded within 1.22 times the sum of their covalent radii plus 0.1 Å, and hollows of different stacking aren't told apart.", "search": "The learned potential PET-MAD began 18 scans and 40 guesses with the bonds half made, and refined the lowest, which it also tried at 24 other places. Another learned potential climbed from 32 copies of the lowest tops. DFT tried 4 of the lowest paths, and a lower one may exist. Moves between sites and conformers are taken to be faster than the step. One calculator jumped between all these structures, which is the likely cause of any warning on its trajectory's energy.", "known_errors": ["Against 15 barriers of small molecules on Ru, Rh, Ir and NiAl, derived from measurements (three are those of functionals that match molecular beams, one of them RPBE), the mean absolute error was 0.41 eV (46% of the mean size) in rev-vdW-DF2, 0.50 (55%) in r²SCAN+rVV10, 0.35 (39%) in optB88-vdW and 0.16 (18%) in RPBE. On average rev-vdW-DF2 put the 7 from the gas 0.56 eV (77%) too low, the 5 splittings on the surface 0.29 eV (31%) too low and the 3 recombinations 0.28 eV (22%) too high. In rev-vdW-DF2, 29 differences between them of over 0.2 eV (0.87 on average) were 58% off, and 86% had the right sign. So rev-vdW-DF2 missed our pass mark (0.2 eV and 25%, with differences under 50% off and 85% right in sign). RPBE met it. Trends between faces are barely tested. No measured case had a halogen, a precursor or a large ligand, or was on Mo or a silicide.", "A random 162 steps were searched again on PET-MAD alone, about three times as hard and from another seed. In rev-vdW-DF2 its top was over 0.1 eV lower (about 14% of a typical barrier) in 24, and that much higher in 11. Only 10 of the lower ones were converged saddles that lead to the products, and those were at most 0.5 eV lower.", "As a test of the program alone, VASP made r²SCAN+rVV10 single points on the same structures for 1099 steps of smaller fragments without spin. Its barriers differed from our DFT code's by a mean 0.004 eV (0.6% of their mean size), and by at most 0.03."], "outcome": "The top is a saddle that was converged on DFT's forces, with a negative curvature along its mode. DFT relaxations from its two sides gave the structures before and after it. Those could stop at 0.05 eV/Å, so either may be a shelf and no true minimum.", "top_above_the_reactants_eV": {"rev-vdW-DF2": 1.03, "r²SCAN+rVV10": 1.03, "optB88-vdW": 1.11, "RPBE": 1.16, "range": "0.13 eV, 12% of their mean size (0.08 eV without RPBE)"}, "top_above_the_free_molecule_eV": {"rev-vdW-DF2": 0.24, "r²SCAN+rVV10": 0.05, "optB88-vdW": 0.18, "RPBE": 1.67, "range": "1.62 eV, 303% of their mean size (0.19 eV without RPBE)", "signs": "agree"}, "reaction_energy_eV": {"rev-vdW-DF2": 0.23, "r²SCAN+rVV10": 0.0, "optB88-vdW": 0.15, "RPBE": 0.31, "range": "0.31 eV, 180% of their mean size (0.23 eV without RPBE)", "signs": "too near zero to tell"}, "rates": {"about": "By transition-state theory, at kT/h over the highest in free energy of the top and the two sides, with no tunnelling, diffusion or count of equivalent paths. Where two fragments meet, a constant is per site, and is to be multiplied by both coverages. The adsorbate's atoms vibrate harmonically on a rigid slab, with imaginary modes and those under 50 cm⁻¹ raised to that, which understates the entropy of what is loosely bound.", "°C": [200, 300, 400], "forward": {"rev-vdW-DF2_zero_point_change_to_the_top_eV": -0.15, "rev-vdW-DF2_prefactor_over_the_top_at_300_°C_per_s": "2.1e+12", "log10_rate_constant_per_s": {"rev-vdW-DF2": [2.9, 4.5, 5.7], "r²SCAN+rVV10": [2.9, 4.6, 5.7], "optB88-vdW": [2.1, 3.9, 5.2], "RPBE": [1.5, 3.4, 4.8], "range": [1.4, 1.2, 0.9], "range_without_RPBE": [0.8, 0.7, 0.5]}}, "backward": {"rev-vdW-DF2_zero_point_change_to_the_top_eV": 0.02, "rev-vdW-DF2_prefactor_over_the_top_at_300_°C_per_s": "9.2e+12", "log10_rate_constant_per_s": {"rev-vdW-DF2": [4.2, 5.7, 6.8], "r²SCAN+rVV10": [1.8, 3.8, 5.1], "optB88-vdW": [2.6, 4.4, 5.7], "RPBE": [3.6, 5.3, 6.4], "range": [2.4, 1.9, 1.7], "range_without_RPBE": [2.4, 1.9, 1.7]}}, "from_the_gas": {"about": "Of an ideal gas that is trapped at every collision, and then either leaves or takes this step, on 15 sites a nm².", "collisions_per_site_and_s_at_10_Pa": [9000.0, 8200.0, 7600.0], "log10_chance_per_collision": {"rev-vdW-DF2": [-6.1, -5.7, -5.4], "r²SCAN+rVV10": [-4.0, -4.0, -4.0], "optB88-vdW": [-5.4, -5.2, -5.0], "RPBE": [-21.3, -18.3, -16.1], "range": [17.3, 14.3, 12.1], "range_without_RPBE": [2.1, 1.7, 1.4]}}}, "in_rev-vdW-DF2": {"apart": {"chd*": "no bond to the slab", "cyclo[CH2CHCHCHCHCH]*": "C to 1 Ti; H to 1 Ti", "H*": "H to 1 Ti"}, "along_the_path": {"before": {"eV_against_the_top_on_the_structures_mesh": -1.05, "parting_C7–H9_Å": 1.11, "bonded": "no bond to the slab"}, "top": {"eV_against_the_top_on_the_structures_mesh": 0.0, "parting_C7–H9_Å": 1.48, "bonded": "H to 1 N and 1 Ti"}, "after": {"eV_against_the_top_on_the_structures_mesh": -0.28, "parting_C7–H9_Å": 2.12, "bonded": "C to 1 Ti; H to 1 N"}}, "at_the_top": {"bonds_to_the_slab_Å": {"H9–N(s)": [1.24], "H9–Ti(s)": [2.02]}, "own_bonds_Å": {"C1–C3": 1.46, "C3–C5": 1.38, "C5–C7": 1.43, "C7–C10": 1.53, "C1–C13": 1.36, "C10–C13": 1.51}, "bader_charge_e": -0.21, "bader_charges_e": {"C1": -0.06, "C3": -0.15, "C5": -0.04, "C7": -0.22, "C10": 0.06, "C13": -0.1}, "work_function_eV": {"clean": 3.17, "with_it": 3.17}, "d_band_centre_of_the_bonded_atoms_when_clean_eV": 0.79, "largest_move_of_a_slab_atom_Å": 0.1, "wavenumbers_cm-1": "1103i 64 79 95 145 174 223 314 450 509 561 576 687 720 756 830 896 916 924 949 964 981 1075 1112 1130 1151 1153 1266 1309 1373 1409 1437 1455 1503 1589 2715 2835 3018 3053 3066 3071 3090", "structure_Å": "C1 0.00 0.00 2.60; H2 -1.07 0.21 2.62; C3 0.92 1.13 2.56; H4 0.54 2.14 2.69; C5 2.28 0.87 2.64; H6 2.98 1.71 2.71; C7 2.80 -0.45 2.47; H8 3.86 -0.59 2.71; H9 2.31 -0.55 1.08; C10 1.89 -1.63 2.85; H11 2.08 -1.99 3.89; H12 2.15 -2.53 2.24; C13 0.43 -1.29 2.71; H14 -0.30 -2.09 2.84; Ti(s) 3.90 -0.17 -0.11; N(s) 1.75 -0.60 -0.03"}}, "notes": ["In RPBE the reactant lies above the free molecule at this structure, so that method's rates here mean little.", "No barrier was sought between the gas and its adsorbed state."], "run_times": ["a search for a fragment's poses with the learned potential PET-MAD (110 atoms): 586 s on 16 vCPUs (Intel Xeon).", "a search for a step's saddles with the learned potential PET-MAD (110 atoms): 1,267 s on 16 vCPUs (AMD EPYC).", "rev-vdW-DF2 search for a saddle and its ends in our DFT code, with the learned potential PET-MAD choosing the steps, 2 runs (110 atoms): 928 to 1,857 s each on 16 vCPUs (Intel Xeon).", "rev-vdW-DF2 relaxation of a slab in our DFT code (96 atoms): 72 s on 16 vCPUs (Intel Xeon).", "rev-vdW-DF2 single point on a slab in our DFT code, with a search for lower electronic states, 3 runs (96 to 110 atoms): 53 to 496 s each on 16 vCPUs (AMD EPYC, Intel Xeon).", "r²SCAN+rVV10 single point on a slab in our DFT code, with a search for lower electronic states, 2 runs (96 to 110 atoms): 141 to 252 s each on 16 vCPUs (AMD EPYC, Intel Xeon).", "optB88-vdW single point on a slab in our DFT code, with a search for lower electronic states, 2 runs (96 to 110 atoms): 53 to 89 s each on 16 vCPUs (AMD EPYC).", "RPBE single point on a slab in our DFT code, with a search for lower electronic states, 2 runs (96 to 110 atoms): 89 to 125 s each on 16 vCPUs (Intel Xeon).", "searches for saddles and their ends with a learned potential, and not DFT (110 atoms): 30 s on one shared H100.", "rev-vdW-DF2 force constants of an adsorbate by finite differences in our DFT code, 3 runs (110 atoms): 544 to 732 s each on 16 vCPUs (AMD EPYC)."]}